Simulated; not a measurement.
{"formula": "CH4LaNaO7P2", "space_group": "P2_1/c", "property": "relaxed structure and formation energy", "method": {"name": "r²SCAN+rVV10", "program": "dft", "known_error": "On molecular and organic crystals with hydrogen in our tests, none with a Hubbard U, it put 14 formation energies 0.1 eV per atom below their measured enthalpies, and made volumes 5% too small, on average. Its competing phases and elements may have used any of our builds. Put on one zero, their energies agreed within 0.13 meV per atom in nine of ten, but about one magnetic run in fifty ended in another state."}, "notes": ["DFT took every step of the relaxation. No distortion of lower symmetry was looked for, except any that an order of spins or orbitals brings, so the crystal may be unstable against one.", "The hull is built from a list of measured and predicted phases of these elements, in the same method. Most of those were relaxed by a learned potential and then loosely by DFT, which in a few left the potential's cell as it was.", "The formation energy leaves out zero-point energy, which matters with so much hydrogen.", "An organic compound can lie far above the hull and still keep, since its bonds change only over high barriers.", "The groups are judged by their atoms' distances, and leave out bonds to metals.", "A label such as H1 counts that element's sites, in the structure's order.", "The gap in r²SCAN+rVV10 is typically 20 to 30% too narrow, by our tests."], "caution": "Some of these results are doubtful; see the notes after them.", "values": {"formation_energy_eV_per_atom": -2.029, "energy_above_hull_meV_per_atom": 71, "cohesive_energy_eV_per_atom": 5.12, "band_gap_eV": 5.54, "gap_is_direct": true, "least_direct_gap_eV": 5.54, "density_g_per_cm3": 3.4, "volume_Å3_per_atom": 10.73, "magnetic_order": "none", "covalent_groups_of_non_metals_per_formula_unit": {"H2O": 1, "CH2O6P2": 1}, "dimensions_of_bonding": 3, "is_polar": false, "nearest_neighbours_Å": {"H–O": 0.97, "H–C": 1.09, "P–O": 1.52, "Na–O": 2.3, "La–O": 2.33}, "neighbours": {"Na": "6 O at 2.30 to 2.54 Å [NaO₆ octahedron, uneven bonds, angles 73 to 107°]", "La": "8 O at 2.33 to 2.77 Å", "H1": "1 O at 0.98 Å, facing 1 O at 1.96 Å (O–H···O 160°)", "H2": "1 O at 0.97 Å, facing 1 O at 2.25 Å (O–H···O 115°)", "H3 and H4": "1 C at 1.09 Å", "C": "2 H at 1.09 Å (106° apart) and 2 P at 1.79 and 1.81 Å (P–C–P 117°)", "P1 and P2": "3 O at 1.52 to 1.55 Å and 1 C at 1.79 to 1.81 Å", "O1 and O6": "1 P at 1.52 to 1.53 Å and 1 La at 2.33 to 2.49 Å", "O2": "2 H at 0.97 and 0.98 Å (101° apart), 1 Na at 2.47 Å and 1 La at 2.77 Å", "O3": "1 P at 1.54 Å, 2 Na at 2.38 and 2.54 Å and 1 La at 2.57 Å", "O4": "1 P at 1.55 Å, 1 Na at 2.43 Å and 2 La at 2.61 and 2.62 Å", "O5 and O7": "1 P at 1.53 Å, 1 Na at 2.30 to 2.39 Å and 1 La at 2.45 to 2.48 Å"}, "shortest_distances_of_other_pairs_Å": {"Na–Na": 3.46, "Na–La": 3.83}, "lowest_mixture_of_other_formulas": [{"formula": "LaPO4", "space_group": "P2_1/c", "share_of_atoms": 0.375, "formation_energy_eV_per_atom": -3.352, "structure_is_from": "the Materials Project"}, {"formula": "CH4", "space_group": "I-43m", "share_of_atoms": 0.312, "formation_energy_eV_per_atom": -0.258, "structure_is_from": "the Materials Project"}, {"formula": "NaPO3", "space_group": "P-1", "share_of_atoms": 0.312, "formation_energy_eV_per_atom": -2.44, "structure_is_from": "the Materials Project"}], "energy_above_that_mixture_meV_per_atom": 71, "lower_form_from_a_second_start": {"space_group": "P2_1/c", "cell": {"a": 6.772, "b": 14.989, "c": 6.79, "beta": 90.92}, "sites": [["Na", "4e", 0.1847, 0.033, 0.1359], ["La", "4e", 0.3297, 0.5972, 0.1087], ["H", "4e", 0.0046, 0.702, 0.2718], ["H", "4e", 0.1441, 0.7013, 0.4537], ["H", "4e", 0.1914, 0.2121, 0.885], ["H", "4e", 0.3233, 0.2457, 0.6746], ["C", "4e", 0.2925, 0.1892, 0.7712], ["P", "4e", 0.1686, 0.1028, 0.6325], ["P", "4e", 0.4761, 0.6567, 0.6116], ["O", "4e", 0.0134, 0.6438, 0.9627], ["O", "4e", 0.065, 0.662, 0.3667], ["O", "4e", 0.1275, 0.0249, 0.7736], ["O", "4e", 0.3104, 0.0666, 0.4741], ["O", "4e", 0.3727, 0.5913, 0.7472], ["O", "4e", 0.3577, 0.743, 0.58], ["O", "4e", 0.4761, 0.1135, 0.0863]]}}, "measured": ["The calculation began from the structure of COD 4329535 (Diwu et al., Inorganic Chemistry, 2012, doi:10.1021/ic300742p).", "Measured: volume 10.98 Å³/atom (298 K, diffraction)."], "structure": {"cell": {"a": 6.828, "b": 14.884, "c": 6.758, "beta": 90.09}, "sites": [["Na", "4e", 0.1889, 0.0391, 0.1476], ["La", "4e", 0.322, 0.5993, 0.1077], ["H", "4e", 0.0486, 0.7267, 0.3742], ["H", "4e", 0.1137, 0.6535, 0.513], ["H", "4e", 0.1974, 0.2173, 0.8854], ["H", "4e", 0.3318, 0.2439, 0.6731], ["C", "4e", 0.2965, 0.1892, 0.7746], ["P", "4e", 0.1704, 0.1034, 0.6389], ["P", "4e", 0.4758, 0.6576, 0.608], ["O", "4e", 0.0091, 0.6477, 0.952], ["O", "4e", 0.0545, 0.661, 0.3834], ["O", "4e", 0.1224, 0.025, 0.7794], ["O", "4e", 0.3114, 0.066, 0.4796], ["O", "4e", 0.3647, 0.5932, 0.7431], ["O", "4e", 0.3657, 0.7459, 0.5784], ["O", "4e", 0.4796, 0.1131, 0.091]], "relaxed_in": "r²SCAN+rVV10", "before_relaxation": {"source": "a measured one from the Crystallography Open Database", "space_group": "P2_1/c", "cell": {"a": 6.81, "b": 15.159, "c": 6.811, "beta": 90.91}, "sites": [["Na", "4e", 0.1883, 0.0308, 0.1361], ["La", "4e", 0.3283, 0.5993, 0.1054], ["H", "4e", 0.022, 0.709, 0.289], ["H", "4e", 0.137, 0.618, 0.345], ["H", "4e", 0.2046, 0.2064, 0.8705], ["H", "4e", 0.3178, 0.2342, 0.6826], ["C", "4e", 0.2939, 0.1854, 0.7713], ["P", "4e", 0.1723, 0.0997, 0.6347], ["P", "4e", 0.4756, 0.6571, 0.6081], ["O", "4e", 0.0079, 0.6397, 0.9619], ["O", "4e", 0.0648, 0.6649, 0.3641], ["O", "4e", 0.1302, 0.0225, 0.7739], ["O", "4e", 0.3151, 0.0642, 0.479], ["O", "4e", 0.3666, 0.5957, 0.7454], ["O", "4e", 0.3685, 0.7442, 0.5749], ["O", "4e", 0.4803, 0.112, 0.0871]]}}, "notes_on_the_results": {"notes": ["Through its 6 O, Na shares edges with 1 Na and 3 La, and corners with 1 La and 5 P. Through its 8 O, La shares edges with 3 Na, 1 La and 1 P, and corners with 1 Na and 5 P. Through its 1 C and 3 O, P1 shares an edge with 1 La, and corners with 3 Na, 2 La and 1 P (P–C–P 117°). Through its 1 C and 3 O, P2 shares corners with 2 Na, 3 La and 1 P (P–C–P 117°).", "Started from a learned potential's guess instead, DFT relaxes the crystal into another form, with space group P2_1/c and 10.77 Å³ per atom, which is 3 meV per atom lower.", "Neighbours in that form: Na has 6 O at 2.34 to 2.57 Å [NaO₆ octahedron, angles 72 to 111°]. La has 8 O at 2.41 to 2.71 Å [1 more O at 3.60 Å]. H1 has 1 O at 0.97 Å, and faces 1 O at 2.27 Å (O–H···O 111°). H2 has 1 O at 0.99 Å, and faces 1 O at 1.78 Å (O–H···O 158°). H3 and H4 have 1 C at 1.09 to 1.10 Å. C has 2 H at 1.09 and 1.10 Å (108° apart) and 2 P at 1.80 and 1.81 Å (P–C–P 115°). P1 and P2 have 3 O at 1.51 to 1.55 Å and 1 C at 1.80 to 1.81 Å. O1 and O6 have 1 P at 1.51 to 1.54 Å and 1 La at 2.41 to 2.45 Å. O2 has 2 H at 0.97 and 0.99 Å (104° apart), 1 Na at 2.57 Å and 1 La at 2.71 Å. O3 has 1 P at 1.54 Å, 2 Na at 2.38 and 2.49 Å and 1 La at 2.55 Å. O4 has 1 P at 1.55 Å, 1 Na at 2.49 Å and 2 La at 2.55 and 2.62 Å. O5 and O7 have 1 P at 1.52 to 1.53 Å, 1 Na at 2.34 to 2.37 Å and 1 La at 2.45 to 2.48 Å. The shortest Na–Na distance is 3.24 Å and Na–La 3.82 Å.", "The other values and the later notes are of the crystal, and not of that form.", "The formation energy is relative to bcc Na, double hcp La, H₂ molecules, graphite, black P (measured enthalpies usually start from red P or else from white P, which lies higher) and O₂ molecules.", "No moments survive from a start with parallel spins.", "The band gap is direct, at Γ."]}, "run_times": {"relaxation_and_ground_state": ["The learned potential PET-MAD, first guess at the structure, which DFT may not use (64 atoms): 37 s on 4 vCPUs (AMD EPYC).", "r²SCAN+rVV10 single point, 4 runs (64 atoms): from 21 s to 25 s (both of those: 16 k-points, spin-polarised) on 16 vCPUs (AMD EPYC), summing to 91 s.", "r²SCAN+rVV10 relaxation, 3 runs (64 atoms): from 16 s (16 k-points, 7 steps) to 77 s (16 k-points, 19 steps) on 16 vCPUs (AMD EPYC), summing to 2.1 min.", "r²SCAN+rVV10 single point with band energies, 2 runs (64 atoms, 16 k-points): 16 s (bands at 5 k-points) and 31 s (bands at 46 k-points) on 16 vCPUs (AMD EPYC).", "Together these used 73 vCPU-minutes."]}}